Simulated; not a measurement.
{"property": "capture of carriers at a defect's level", "host": "monoclinic ZrO₂", "formula": "ZrO2", "space_group": "P2_1/c", "defect": "an interstitial H", "symbol": "H_i", "level": "(0/-1)", "method": "Every value is calculated by DFT, and not measured, in our plane-wave PAW DFT code. Each is under its method's name: the screened hybrid HSE06; DD-r²SCAN, which is r²SCAN with a share of 1/ε∞ = 0.206 of unscreened exact exchange; the middle-range hybrid HISS; or plain r²SCAN, whose gap is too narrow. The cell has 144 sites, on r²SCAN's lattice, with one mean-value k-point and smooth cutoffs centred on 510 eV (HSE06 and HISS) and 540 eV (DD-r²SCAN and r²SCAN). Each charge's start came from a search of many sites, shapes and spins in r²SCAN and HSE06, on an earlier build. HSE06 relaxed those starts. To find two states that a downhill path joins, one charge's structure is then given the other charge and relaxed. Each method relaxed both states at those spins, and followed each along the line through the minima, with closed shells kept unpolarised. Lower electronic states were searched for at both minima's structures, and not at the other points. The points take a looser SCF tolerance than the default, which moved a test's energy by under 0.2 meV. Where the carrier leaves its orbital on the defect, the difference of the two curves is extended as a straight line. Levels have Kumagai and Oba's correction (Phys. Rev. B 89, 195205), and count from that method's own band edges. The ions beyond the cell are added, as a second vibration that a point charge displaces, to the relaxation energies, Huang–Rhys factors, light, barriers and cross-sections. Cross-sections follow Alkauskas, Yan and Van de Walle (Phys. Rev. B 90, 075202), on each method's anharmonic curves. All take HSE06's electron–phonon coupling with the bands within 26 meV of the edge, uncorrected for the cell's charge, and a point charge's Sommerfeld factor at HSE06's harmonic mean mass. That analysis is by our own code. There is no spin–orbit coupling, dispersion term, vibrational entropy or narrowing of the gap by vibrations.", "lab_check": {"result": "This kind missed most of the marks that were set before it was compared with measurements. Only its levels passed. The figures are HSE06's, mostly for Si, Ge and GaN, and no gate oxide or silicon nitride was checked.", "levels": "Passed in HSE06 and DD-r²SCAN, and missed in the other two. 55 of 57 were found, and missed by 0.13 eV on average (10% of the gap), and by up to 0.67. DD-r²SCAN's missed by 0.13, HISS's by 0.18 and r²SCAN's by 0.28. Differences within a host missed by 0.14 eV, which is 90% of their mean size, though those over 0.2 eV had the right sign in 93% of pairs. The only three in oxides (Ga₂O₃ and ZnO) were all about 0.4 eV too shallow (34 to 71% of their depth). HSE06's gaps of GaN and AlN are 8% too narrow, and the other hybrids' 5 to 16% too wide. Oxides' gaps may be further off.", "relaxation_energies": "Missed. 20 were too large by 0.17 eV on average (53% of the measured mean), as an offset and not a factor, and the other hybrids' were larger still. In GaN about 0.07 eV of that comes from how the measured ones are defined. Changes within a host were good to 28%, and those over 0.1 eV had the right sign in 96% of pairs. Ten phonon energies were 37% too low, largely as they leave out the ions beyond the cell.", "light": "Missed. All 16 energies were too low, by 0.45 eV on average (17%; DD-r²SCAN's missed by 12% and HISS's by 11%) and by up to 1.3 in ZnO, though changes over 0.2 eV within a host all had the right sign. Ten widths in GaN were within 11% on average, but their order was unreliable.", "cross_sections": "Missed badly. 30 of 44 got a value. The 16 that release under three times their relaxation energy were off by a median factor of 10, and by up to 10⁵. The other 14 were off by a median factor of about 6,000, and by up to 10¹⁰ or more, nearly all too low, as were all 7 at attractive centres.", "barriers": "Missed. The cross-sections' own had a value for only 11, which missed by 0.02 eV on average, or as much as their size. Of the 16 classical barriers on the curves, 8 were under 0.1 eV, and the rest were 0.12 to 2.3 eV. So a high barrier or a small cross-section here doesn't show that the real capture is slow."}, "known_error": "A random sample, of 69 levels of 25 defects, was repeated in HSE06 in a cell about twice as large, at one k-point. In gaps over 2 eV the levels moved by 0.3% of the gap on average, the relaxation energies by 1.5% of their mean and the barriers by 5% of theirs. In narrower gaps those were 1.3%, 7% and 27%, the last mostly in a few cases. Cross-sections typically moved under twofold, but at worst by over 10⁵ (in Ge). By the later, fuller set of those repeats, about one in nine distances between the minima, and one in seven Huang–Rhys factors, moved by 10% or more. Searching 26 crossings in all coordinates changed their barriers by about 20% of their mean, and lowered 5 by over 0.1 eV. In a small cell, VASP's HSE06 repeated 172 sums of the two relaxation energies to 0.3% of their mean in the wider gaps, and to 0.5% in the narrower. In one more it ended in another electronic state, and was 55% higher. A barrier that rests on an extended curve is rough. Searching 61 defects again, with three times the random moves, found a lower state at 7 of their 183 stable charges (4%).", "definitions": "Q is the mass-weighted distance along the straight line from the higher charge's minimum (x = 0) to the lower's (x = 1). A charge's relaxation energy is its energy at the other's structure above its own minimum. Its phonon energy is from the cell's curvature along Q about that minimum, and its Huang–Rhys factor counts the phonons in its relaxation. A barrier on the curves is the least classical energy at which the two states meet, with the carrier at its band's edge. Tunnelling or a crossing off the line can make a real activation energy far lower, and a repulsive centre's field adds to it. Marcus's is (released − λ)²/4λ, for the mean relaxation energy λ, where the two are within twofold. A capture is inverted if it releases more than the final charge's relaxation energy. Light's energies are vertical ones, between the level and that band's edge. They're given where they lie in the gap and both charges keep the carrier on the defect, and don't show that it glows. A width is at half height, for a Gaussian. It takes one vibration along the line for all those in the cell, and so is narrower than they would give wherever soft and stiff ones both take part. A cross-section is for direct capture by many phonons alone, into one final structure, and is the coefficient over √(3kT/m), with the density-of-states mass. It leaves out capture through excited or hydrogen-like states, other vibrations, Auger capture and light, so a real one can be far larger. The carrier is taken to be in its band, though many oxides trap holes by themselves. A host's atom between the sites, with an empty site beside it, has sometimes just swung aside by about 1 Å, with its bonds whole. A small v is a vacancy.", "notes_with_values_in_HSE06_unless_they_name_another_method": ["In this host HSE06 traps a hole with no defect, about 0.18 eV from its band's edge. So a defect binds one only by as much as its level is deeper than that.", "Some of these results are doubtful; see the notes after them."], "band_gap_eV": {"HSE06": 5.29, "DD-r²SCAN": 6.01, "HISS": 6.14, "r²SCAN": 4.15}, "level_above_valence_band_eV": {"HSE06": 5.24, "DD-r²SCAN": 5.72, "HISS": 6.06}, "distance_between_the_minima_u½Å": {"HSE06": 1.49, "DD-r²SCAN": 1.59, "HISS": 1.78}, "longest_move_of_an_atom_Å": {"HSE06": 0.13, "DD-r²SCAN": 0.13, "HISS": 0.14}, "part_of_each_relaxation_energy_from_ions_beyond_the_cell_eV": 0.27, "states": [{"charge": 0, "net_spin_μB": 1, "structure_in_HSE06": "One H lies between the sites, with 1 O at 0.98 Å.", "relaxation_energy_eV": {"HSE06": 0.67, "DD-r²SCAN": 0.72, "HISS": 0.8}, "phonon_energy_meV": {"HSE06": 37, "DD-r²SCAN": 37, "HISS": 36}, "Huang_Rhys_factor": {"HSE06": 14.0, "DD-r²SCAN": 15.0, "HISS": 18.0}}, {"charge": -1, "net_spin_μB": 0, "structure_in_HSE06": "One H lies between the sites, with 1 O at 0.98 Å.", "relaxation_energy_eV": {"HSE06": 0.46, "DD-r²SCAN": 0.51, "HISS": 0.59}, "phonon_energy_meV": {"HSE06": 34, "DD-r²SCAN": 35, "HISS": 35}, "Huang_Rhys_factor": {"HSE06": 8.8, "DD-r²SCAN": 10.0, "HISS": 12.0}}], "electron_capture": {"reaction": "H_i(0) + e⁻ → H_i(-1)", "centre": "neutral", "energy_released_eV": {"HSE06": 0.05, "DD-r²SCAN": 0.29, "HISS": 0.08}, "barrier_on_the_curves_eV": {"DD-r²SCAN": 0.03}, "Marcus's_barrier_eV": {"HSE06": 0.12, "DD-r²SCAN": 0.04, "HISS": 0.14}, "absorbed_light_that_frees_the_carrier_eV": {"HSE06": 0.72, "DD-r²SCAN": 1.02, "HISS": 0.88}, "doubts_on_the_cross_section": "A value over 1.4e-14 cm² passes what s-wave scattering allows at 300 K, so it only shows that the capture is very fast.", "direct_multiphonon_cross_section_at_300_K_cm²": {"HSE06": 1.4e-15, "DD-r²SCAN": 4.4e-14, "HISS": 5.6e-16}, "its_range_among_the_hybrids_in_decades": 1.9, "in_HSE06": {"coupling_eV_per_u½Å": 0.085, "coupling_taken_at": "H_i(-1)", "Sommerfeld_factor_at_300_K": 1.0, "coefficient_at_300_K_cm³_per_s": 9.4e-09, "cross_section_cm²": {"150 K": 4.7e-16, "450 K": 2.8e-15}, "its_activation_energy_near_300_K_eV": 0.05}}, "hole_capture": {"reaction": "H_i(-1) + h⁺ → H_i(0)", "centre": "attractive", "energy_released_eV": {"HSE06": 5.24, "DD-r²SCAN": 5.72, "HISS": 6.06}, "barrier_on_the_curves_eV": {"HSE06": "over 2.5", "DD-r²SCAN": "over 2.5", "HISS": "over 2.5"}, "Marcus's_barrier_eV": {"HSE06": "over 2.5", "DD-r²SCAN": "over 2.5", "HISS": "over 2.5"}, "emitted_light_eV": {"HSE06": 4.57, "DD-r²SCAN": 4.99, "HISS": 5.26}, "its_width_at_0_K_eV": {"HSE06": 0.48, "DD-r²SCAN": 0.49, "HISS": 0.51}, "doubts_on_the_cross_section": "In HSE06 the capture releases over three times its relaxation energy, where one vibration gives far too little, and other routes usually take over. An attractive centre often captures much faster through its hydrogen-like states.", "direct_multiphonon_cross_section_at_300_K_cm²": {"HSE06": "under 1e-24", "DD-r²SCAN": "under 1e-24", "HISS": "under 1e-24"}, "in_HSE06": {"coupling_eV_per_u½Å": 0.0076, "coupling_taken_at": "H_i(-1)", "Sommerfeld_factor_at_300_K": 13.0}}, "agreement_between_methods": {"the_level_lies": {"in the gap's upper half": "HSE06, DD-r²SCAN and HISS"}, "the_lower_barrier_on_the_curves_is": {"the electron's": "HSE06, DD-r²SCAN and HISS"}, "the_electron's_capture_is": {"not inverted": "HSE06, DD-r²SCAN and HISS"}, "the_hole's_capture_is": {"inverted": "HSE06, DD-r²SCAN and HISS"}, "range_of_λ_among_the_hybrids_as_percent_of_its_mean": 20}, "atoms_in_HSE06": {"orbital_that_takes_the_carrier": "By Löwdin's projections at x = 0.5 and one k-point, which can make like atoms differ, it has 30% on Zr1 (mostly d), 18% on Zr5 (mostly d), 12% on Zr4 (mostly d) and 6% on Zr6 (mostly d), and 11% on the half of the atoms that is furthest from the defect.", "bonds_and_near_distances_that_change_most_Å_from_0_to_-1": ["O8–Zr6 2.151 → 2.073", "Zr1–O7 2.216 → 2.290", "Zr4–O10 2.159 → 2.218", "Zr5–O12 2.081 → 2.127", "Zr5–O11 2.176 → 2.219", "Zr1–O6 2.137 → 2.094"], "columns": "atom | place at x = 0, in Å from the defect's middle | move to x = 1, in Å | moments at x = 0 and 1, in μB | Bader charges likewise", "nearest_atoms": ["H1 | 0.00 0.00 0.00 | -0.04 -0.01 -0.02 | 0.00 0.00 | 0.60 0.60", "O1 | -0.33 0.77 0.49 | 0.00 0.00 0.00 | 0.01 0.00 | -1.33 -1.34", "O2 | -0.86 -1.60 -0.42 | 0.04 0.03 -0.03 | 0.02 0.00 | -1.36 -1.36", "O3 | 1.45 -1.26 1.33 | 0.00 0.00 0.00 | 0.00 0.00 | -1.40 -1.40", "Zr1 | -2.31 -0.26 0.40 | -0.02 -0.06 0.05 | 0.38 0.00 | 2.45 2.27", "O4 | 1.90 -1.17 -1.30 | 0.01 0.00 -0.01 | 0.00 0.00 | -1.40 -1.40", "Zr2 | 0.36 0.25 2.61 | 0.00 0.00 -0.01 | 0.01 0.00 | 2.72 2.71", "O5 | 0.05 1.81 -1.98 | 0.00 0.00 0.00 | 0.00 0.00 | -1.34 -1.34", "Zr3 | 0.85 2.55 -0.11 | -0.01 -0.01 0.00 | 0.00 0.00 | 2.73 2.73", "O6 | -1.40 -0.82 2.25 | -0.01 0.04 0.02 | 0.01 0.00 | -1.35 -1.36", "O7 | -2.83 1.32 -1.06 | -0.01 0.00 0.00 | 0.01 0.00 | -1.39 -1.39", "O8 | -3.89 -1.27 1.45 | -0.12 0.02 0.04 | 0.05 0.00 | -1.42 -1.43", "Zr4 | -2.57 -2.33 2.99 | -0.02 0.00 -0.06 | 0.07 0.00 | 2.70 2.56", "Zr5 | -4.33 -2.75 -0.05 | 0.06 0.03 0.03 | 0.17 0.00 | 2.63 2.49", "O9 | -3.23 -3.84 1.59 | -0.01 -0.07 0.00 | 0.02 0.00 | -1.40 -1.41", "O10 | -1.79 -1.65 4.88 | 0.01 0.01 -0.01 | 0.00 0.00 | -1.34 -1.34", "Zr6 | -4.81 0.30 2.59 | 0.01 0.01 0.00 | 0.04 0.00 | 2.71 2.68", "O11 | -5.13 -3.44 -1.96 | 0.01 0.00 0.00 | 0.00 0.00 | -1.34 -1.34", "O12 | -5.55 -4.28 0.67 | 0.00 0.00 0.01 | 0.00 0.00 | -1.34 -1.34"]}, "curves_in_HSE06": {"columns": "x | Q in u½Å | the cell's energy in eV above its own minimum, of H_i(0) | of H_i(-1). Brackets mark a point that the curve leaves out, as one charge's electrons are changing their state there or before it, and a dash one that wasn't obtained.", "points": ["-2.94 | -4.39 | (2.153) | –", "-1.49 | -2.23 | (0.398) | (0.502)", "-0.61 | -0.90 | 0.113 | (0.291)", "0.00 | 0.00 | 0.000 | 0.194", "0.25 | 0.37 | 0.023 | 0.130", "0.50 | 0.75 | 0.095 | 0.066", "0.75 | 1.12 | 0.220 | 0.018", "1.00 | 1.49 | 0.399 | 0.000", "1.71 | 2.55 | 1.224 | 0.180", "2.27 | 3.40 | 2.228 | 0.622", "2.87 | 4.29 | 3.631 | 1.413", "3.48 | 5.20 | 5.464 | 2.609"]}, "host_crystal": {"primitive_cell_Å": ["5.1534 0.0000 -0.0098", "0.0000 5.2249 0.0000", "-0.8617 0.0000 5.2606"], "supercell_matrix": [[-1, -2, -1], [1, -2, 1], [-2, 1, 1]], "nearest_image_Å": 12.5, "means_over_directions_in_r²SCAN": {"optical_permittivity": 4.86, "static_permittivity": 20.1, "mean_longitudinal_optical_phonon_meV": 87}, "masses_of_one_band_and_valley_in_HSE06": {"electron": {"density_of_states": 3.1, "harmonic_mean": 1.4}, "hole": {"density_of_states": 3.3, "harmonic_mean": 2.6}}}, "notes_on_the_results": {"notes_with_values_in_HSE06_unless_they_name_another_method": ["H_i(0) is never the lowest charge (a negative U), by at least 1.01 eV: +1 and -1 are equal at 4.03 eV from the valence band's edge.", "This H_i(-1) lies 2.22 eV above the lowest that was found at that charge, and so is metastable. The level between the two charges' lowest states is at 3.02 eV from the valence band's edge.", "At the other charge's structure H_i(-1) has a lower electronic state than the one whose values are given: by 0.10 eV in HSE06 (net spin 0 μB), 0.14 eV in DD-r²SCAN (net spin 0 μB) and 0.17 eV in HISS (net spin 0 μB).", "In r²SCAN a carrier spread over the cell on relaxing, so there are no values."]}, "run_times": ["HSE06 relaxation and search for lower electronic states in our DFT code, 4 runs (145 atoms): 22 to 41 s each on one H200.", "HSE06 in our DFT code: both charges' relaxations, the points of both curves, and the searches for lower electronic states (145 atoms): 206 s on one H200.", "HSE06 relaxation of the perfect supercell, and band edges in the primitive cell, in our DFT code (144 atoms): 16 s on one H200.", "HSE06 electron–phonon couplings with the band edges in our DFT code (145 atoms): 56 s on one H200.", "DD-r²SCAN in our DFT code: both charges' relaxations, the points of both curves, and the searches for lower electronic states (145 atoms): 257 s on one H200.", "DD-r²SCAN relaxation of the perfect supercell, and band edges in the primitive cell, in our DFT code (144 atoms): 24 s on one H200.", "HISS in our DFT code: both charges' relaxations, the points of both curves, and the searches for lower electronic states (145 atoms): 270 s on one H200.", "HISS relaxation of the perfect supercell, and band edges in the primitive cell, in our DFT code (144 atoms): 33 s on one H200.", "r²SCAN in our DFT code: both charges' relaxations, the points of both curves, and the searches for lower electronic states (145 atoms): 567 s on 32 vCPUs (AMD EPYC).", "r²SCAN relaxation of the perfect supercell, and band edges in the primitive cell, in our DFT code (144 atoms): 12 s on 32 vCPUs (AMD EPYC)."]}